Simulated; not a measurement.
{"formula": "KMgRhCl6", "space_group": "P312", "property": "Bader charges", "method": {"name": "r²SCAN+rVV10, with Bader's analysis of the density", "program": "our DFT code", "known_error": "In our tests on over 100 crystals, our DFT code's and VASP's mean charges of an element differed by 0.01 e in the median, and by about 0.3 e at most, in perchlorates, where our DFT code's match a calculation with all the electrons."}, "notes": ["A Bader charge is not an oxidation state: in a salt it's usually smaller, and in an alloy it also counts how the atoms share the space.", "Our own script averages the atoms' charges, and gives any maximum of the density on a bond between two like atoms of a non-metal or metalloid to those atoms.", "The remaining notes are on the crystal's structure and ground state.", "In our tests on compounds of Rh, Ir, Pd, Pt or Au with oxygen or a halogen, the gap in r²SCAN+rVV10 was typically 30 to 50% narrower than HSE06's, which may itself be too wide."], "values": {"mean_charges_e": {"K": 0.88, "Mg": 1.73, "Rh": 1.04, "Cl": -0.61}, "mean_basin_volumes_Å3": {"K": 21.7, "Mg": 5.4, "Rh": 13.2, "Cl": 30.5}}, "structure": {"cell": {"a": 6.245, "c": 6.876}, "sites": [["K", "1a", 0, 0, 0], ["Mg", "1d", "1/3", "2/3", 0.5], ["Rh", "1f", "2/3", "1/3", 0.5], ["Cl", "6l", 0.3708, 0.0166, 0.3019]], "relaxed_in": "r²SCAN+rVV10", "starting_structure": "a calculated one from the Alexandria database"}, "ground_state": {"method": "r²SCAN+rVV10", "program": "our DFT code", "energy_above_hull_meV_per_atom": 25, "magnetic_order": "none"}, "notes_on_the_results": {"notes": ["The basins leave out 4% of the cell, where the density is under 0.001 electrons per bohr³."]}, "run_times": {"this_property": ["Our DFT code, r²SCAN+rVV10 single point with Bader charges (9 atoms, 192 k-points): 30 s on 4 vCPUs (Intel Xeon)."]}}